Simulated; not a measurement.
{"formula": "AlVF6", "space_group": "R-3", "property": "Bader charges", "method": {"name": "r²SCAN+U (U = 1 eV on V), with Bader's analysis of the density", "program": "our DFT code", "known_error": "In our tests on over 100 crystals, our DFT code's and VASP's mean charges of an element differed by 0.01 e in the median, and by about 0.3 e at most, in perchlorates, where our DFT code's match a calculation with all the electrons."}, "notes": ["A Bader charge is not an oxidation state: in a salt it's usually smaller, and in an alloy it also counts how the atoms share the space.", "Our own script averages the atoms' charges, and gives any maximum of the density on a bond between two like atoms of a non-metal or metalloid to those atoms.", "The remaining notes are on the crystal's structure and ground state.", "In our tests on five chlorides and bromides, the gap in r²SCAN with a U was up to 1.5 eV too narrow. We have tested no fluoride, whose gap may be several eV too narrow.", "r²SCAN+U can choose the wrong magnetic order, or give one to a crystal that really has none."], "caution": "The crystal's structure or ground state is in some doubt; see the notes after the results.", "structure": {"cell": {"a": 4.979, "c": 12.985}, "sites": [["Al", "3a", 0, 0, 0], ["V", "3b", 0, 0, 0.5], ["F", "18f", 0.0134, 0.4019, 0.7468]], "relaxed_in": "r²SCAN+U (U = 1 eV on V)", "starting_structure": "a calculated one from the Alexandria database"}, "values": {"mean_charges_e": {"Al": 2.65, "V": 2.19, "F": -0.81}, "mean_basin_volumes_Å3": {"Al": 3.0, "V": 7.7, "F": 13.7}}, "ground_state": {"method": "r²SCAN+U", "program": "our DFT code", "energy_above_hull_meV_per_atom": 5, "magnetic_order": "ferromagnetic", "kind_of_order_is_decided_in_this_method": false}, "notes_on_the_results": {"notes": ["The remaining notes are on the crystal's structure and ground state.", "The magnetic order is undecided, since the lowest states are too close to rank with confidence.", "The gap depends on the order: in r²SCAN+U and on the same k-points, another state, with opposed spins and no net moment, has a gap that is 0.05 eV wider."]}, "run_times": {"this_property": ["Our DFT code, r²SCAN+U single point with Bader charges (8 atoms, 8×8×8 k-mesh, spin-polarised): 31 s on 4 vCPUs (AMD EPYC)."]}}